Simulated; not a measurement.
{"material": "amorphous Al₀.₉Y₀.₁O₀.₉₁N₀.₃₉ on GaN", "family": "amorphous insulators on GaN and silicon carbide", "design": {"channel": "GaN", "host": "Al", "guest": "Y", "share": 0.1, "nitrogen": 0.3}, "what": "one periodic stack of amorphous Al₀.₉Y₀.₁O₀.₉₁N₀.₃₉ and GaN(0001), with two interfaces", "formula": "Al54Ga120Y6H18N146O60", "method": "Quenched from the melt with the learned potential PET-MAD, and partly relaxed in r²SCAN with the channel's inner planes held. The barriers use this stack's line-up, HSE06 edges for the channel, and dielectric-dependent PBE0 edges for the vibrating glass. The channel is two mirrored halves, whose backs are capped with hydrogen and face each other across a gap.", "check_against_measurements": {"summary": "Barriers for holes were compared with 18 photoemission values from three groups, mostly of simple oxides on GaN. A change of insulator within one group's values was 0.63 eV off, against 1.03 eV for predicting no change, but among the metal oxides alone it was hardly better than predicting no change. Barriers for electrons failed the same check (1.6 eV off, no better than no change), and oxynitrides, the interface's own dipole and the other properties are unchecked.", "properties": {"barrier for holes": {"bar": "missed, with an error in a change of 0.63 eV, where 0.5 was allowed and predicting no change gives 1.03", "least_change_taken_as_resolved": "0.65 eV"}}, "failed": {"barrier for electrons": "an error in a change of 1.63 eV, against a bar of 0.50 and 1.60 for predicting no change"}}, "known_limit": "Against 12 measured cases on GaN and SiC, ten of this method's conduction edges were within about 0.8 eV, as often high as low. MgO's was about 3 eV too low, and that of an oxide of Al and Ti 1.5 eV too high. So a change in the barrier for electrons between insulators was no better than predicting none.", "caveats": ["By our own rule, a cell is partly crystallised if its cations' strongest Bragg peak is over half a perfect crystal's. Glassy ones have 0.15 to 0.4 of it, and some lie between.", "The hybrid's gaps of these glasses can miss those of real films by about 2 eV either way. Silica's is 9.9 eV against a measured 8.9 (Afanas'ev and Stesmans, 2000), and MgO's barriers on GaN are 2.3 eV for holes and 0.1 for electrons, against a measured 1.2 and 2.8 (Supardan and colleagues, 2019)."], "against_photoemission": "This very pair wasn't compared. In the check's Al₂O₃ on GaN, the insulator's conduction edge over the channel's valence edge is 0.13 eV above the median of 3 series of measurements (whose values span 0.8 eV), and the barrier for holes is within 0.1 eV of the median of 2 series of measurements (whose values span 0.8 eV). Nitrogen moves the valence edge, and this design may miss by another amount.", "quench_ps": 13.8, "partly_crystallised": false, "strongest_bragg_peak_of_the_cations": 0.239, "barriers_ev": {"electrons": 1.663, "holes": 0.431}, "r2scan_gap_at_one_k_point_ev": 1.709, "largest_force_left_ev_angstrom": 0.029, "structure_from_learned_potential": {"lattice_angstrom": [[9.567, 5.524, 0.0], [-9.567, 5.524, 0.0], [0.0, 0.0, 47.668]], "sites_fractional": [["Ga", 0.0039, 0.4986, 0.5847], ["Ga", 0.1677, 0.8306, 0.5884], ["Ga", 0.0017, 0.0026, 0.5878], ["Ga", 0.1694, 0.3328, 0.5886], ["Ga", 0.3389, 0.6683, 0.5903], ["Ga", 0.3339, 0.1683, 0.5894], ["Ga", 0.5027, 0.5028, 0.5899], ["Ga", 0.6658, 0.8364, 0.5893], ["Ga", 0.4976, 0.0018, 0.589], ["Ga", 0.6678, 0.3406, 0.5898], ["Ga", 0.8356, 0.6694, 0.5848], ["Ga", 0.8285, 0.1665, 0.5863], ["N", 0.1726, 0.6686, 0.5742], ["N", 0.3309, 0.0001, 0.5756], ["N", 0.1698, 0.1673, 0.5747], ["N", 0.3369, 0.5018, 0.5756], ["N", 0.5006, 0.8365, 0.5752], ["N", 0.5, 0.3358, 0.5758], ["N", 0.6679, 0.6713, 0.5752], ["N", 0.8321, 0.9995, 0.575], ["N", 0.6637, 0.1711, 0.5756], ["N", 0.8341, 0.4987, 0.5741], ["N", 0.0048, 0.8373, 0.575], ["N", 0.9983, 0.3292, 0.5739], ["Ga", 0.1688, 0.6678, 0.5337], ["Ga", 0.3331, 0.0003, 0.5344], ["Ga", 0.1678, 0.1673, 0.5341], ["Ga", 0.3339, 0.5005, 0.5346], ["Ga", 0.4997, 0.8334, 0.5344], ["Ga", 0.4999, 0.3339, 0.5346], ["Ga", 0.6656, 0.6673, 0.5341], ["Ga", 0.8328, 0.9991, 0.534], ["Ga", 0.6658, 0.1674, 0.5342], ["Ga", 0.8327, 0.4986, 0.5334], ["Ga", 0.0016, 0.8346, 0.5337], ["Ga", 0.0001, 0.3323, 0.5334], ["N", 0.0, 0.5, 0.5207], ["N", 0.1667, 0.8333, 0.5207], ["N", 0.0, 0.0, 0.5207], ["N", 0.1667, 0.3333, 0.5207], ["N", 0.3333, 0.6667, 0.5207], ["N", 0.3333, 0.1667, 0.5207], ["N", 0.5, 0.5, 0.5207], ["N", 0.6667, 0.8333, 0.5207], ["N", 0.5, 0.0, 0.5207], ["N", 0.6667, 0.3333, 0.5207], ["N", 0.8333, 0.6667, 0.5207], ["N", 0.8333, 0.1667, 0.5207], ["Ga", 0.0, 0.5, 0.4796], ["Ga", 0.1667, 0.8333, 0.4796], ["Ga", 0.0, 0.0, 0.4796], ["Ga", 0.1667, 0.3333, 0.4796], ["Ga", 0.3333, 0.6667, 0.4796], ["Ga", 0.3333, 0.1667, 0.4796], ["Ga", 0.5, 0.5, 0.4796], ["Ga", 0.6667, 0.8333, 0.4796], ["Ga", 0.5, 0.0, 0.4796], ["Ga", 0.6667, 0.3333, 0.4796], ["Ga", 0.8333, 0.6667, 0.4796], ["Ga", 0.8333, 0.1667, 0.4796], ["N", 0.1667, 0.6667, 0.4662], ["N", 0.3333, 1.0, 0.4662], ["N", 0.1667, 0.1667, 0.4662], ["N", 0.3333, 0.5, 0.4662], ["N", 0.5, 0.8333, 0.4662], ["N", 0.5, 0.3333, 0.4662], ["N", 0.6667, 0.6667, 0.4662], ["N", 0.8333, 1.0, 0.4662], ["N", 0.6667, 0.1667, 0.4662], ["N", 0.8333, 0.5, 0.4662], ["N", 0.0, 0.8333, 0.4662], ["N", 1.0, 0.3333, 0.4662], ["Ga", 0.1667, 0.6667, 0.4251], ["Ga", 0.3333, 1.0, 0.4251], ["Ga", 0.1667, 0.1667, 0.4251], ["Ga", 0.3333, 0.5, 0.4251], ["Ga", 0.5, 0.8333, 0.4251], ["Ga", 0.5, 0.3333, 0.4251], ["Ga", 0.6667, 0.6667, 0.4251], ["Ga", 0.8333, 1.0, 0.4251], ["Ga", 0.6667, 0.1667, 0.4251], ["Ga", 0.8333, 0.5, 0.4251], ["Ga", 0.0, 0.8333, 0.4251], ["Ga", 1.0, 0.3333, 0.4251], ["N", 0.0, 0.5, 0.4117], ["N", 0.1667, 0.8333, 0.4117], ["N", 0.0, 0.0, 0.4117], ["N", 0.1667, 0.3333, 0.4117], ["N", 0.3333, 0.6667, 0.4117], ["N", 0.3333, 0.1667, 0.4117], ["N", 0.5, 0.5, 0.4117], ["N", 0.6667, 0.8333, 0.4117], ["N", 0.5, 0.0, 0.4117], ["N", 0.6667, 0.3333, 0.4117], ["N", 0.8333, 0.6667, 0.4117], ["N", 0.8333, 0.1667, 0.4117], ["Ga", 0.0, 0.5, 0.3707], ["Ga", 0.1667, 0.8333, 0.3707], ["Ga", 0.0, 0.0, 0.3707], ["Ga", 0.1667, 0.3333, 0.3707], ["Ga", 0.3333, 0.6667, 0.3707], ["Ga", 0.3333, 0.1667, 0.3707], ["Ga", 0.5, 0.5, 0.3707], ["Ga", 0.6667, 0.8333, 0.3707], ["Ga", 0.5, 0.0, 0.3707], ["Ga", 0.6667, 0.3333, 0.3707], ["Ga", 0.8333, 0.6667, 0.3707], ["Ga", 0.8333, 0.1667, 0.3707], ["N", 0.1667, 0.6667, 0.3572], ["N", 0.3333, 1.0, 0.3572], ["N", 0.1667, 0.1667, 0.3572], ["N", 0.3333, 0.5, 0.3572], ["N", 0.5, 0.8333, 0.3572], ["N", 0.5, 0.3333, 0.3572], ["N", 0.6667, 0.6667, 0.3572], ["N", 0.8333, 1.0, 0.3572], ["N", 0.6667, 0.1667, 0.3572], ["N", 0.8333, 0.5, 0.3572], ["N", 0.0, 0.8333, 0.3572], ["N", 1.0, 0.3333, 0.3572], ["H", 0.3333, 1.0, 0.3358], ["H", 0.1667, 0.1667, 0.3358], ["H", 0.3333, 0.5, 0.3358], ["H", 0.5, 0.8333, 0.3358], ["H", 0.6667, 0.6667, 0.3358], ["H", 0.6667, 0.1667, 0.3358], ["H", 0.8333, 0.5, 0.3358], ["H", 0.0, 0.8333, 0.3358], ["H", 1.0, 0.3333, 0.3358], ["Ga", 0.0027, 0.5029, 0.0016], ["Ga", 0.1704, 0.8378, 0.0002], ["Ga", 0.0035, 0.0011, 0.0036], ["Ga", 0.1699, 0.3381, 0.0012], ["Ga", 0.3394, 0.6732, 0.9969], ["Ga", 0.3385, 0.1693, 0.001], ["Ga", 0.4991, 0.4995, 0.0007], ["Ga", 0.6671, 0.8299, 0.9943], ["Ga", 0.5031, 0.0012, 0.9998], ["Ga", 0.6717, 0.3398, 0.9984], ["Ga", 0.8383, 0.6656, 0.0004], ["Ga", 0.836, 0.1704, 0.0035], ["N", 0.1713, 0.6711, 0.0122], ["N", 0.3365, 0.0019, 0.0139], ["N", 0.1715, 0.1711, 0.0132], ["N", 0.3353, 0.5046, 0.0138], ["N", 0.5074, 0.8363, 0.0123], ["N", 0.5024, 0.3353, 0.0141], ["N", 0.6696, 0.6679, 0.0111], ["N", 0.8314, 0.9975, 0.0132], ["N", 0.6675, 0.1703, 0.0129], ["N", 0.8373, 0.5019, 0.0147], ["N", 0.0031, 0.8337, 0.0145], ["N", 0.0043, 0.3372, 0.0149], ["Ga", 0.1683, 0.6675, 0.0539], ["Ga", 0.334, 0.0001, 0.0547], ["Ga", 0.1681, 0.168, 0.0548], ["Ga", 0.3339, 0.5014, 0.0544], ["Ga", 0.5015, 0.8333, 0.0533], ["Ga", 0.5009, 0.3339, 0.0545], ["Ga", 0.6672, 0.6679, 0.0534], ["Ga", 0.8313, 0.998, 0.0543], ["Ga", 0.6659, 0.1673, 0.0543], ["Ga", 0.8333, 0.4998, 0.0549], ["Ga", 0.0005, 0.8324, 0.0551], ["Ga", 0.001, 0.3343, 0.0554], ["N", 0.0, 0.5, 0.0679], ["N", 0.1667, 0.8333, 0.0679], ["N", 0.0, 0.0, 0.0679], ["N", 0.1667, 0.3333, 0.0679], ["N", 0.3333, 0.6667, 0.0679], ["N", 0.3333, 0.1667, 0.0679], ["N", 0.5, 0.5, 0.0679], ["N", 0.6667, 0.8333, 0.0679], ["N", 0.5, 0.0, 0.0679], ["N", 0.6667, 0.3333, 0.0679], ["N", 0.8333, 0.6667, 0.0679], ["N", 0.8333, 0.1667, 0.0679], ["Ga", 0.0, 0.5, 0.109], ["Ga", 0.1667, 0.8333, 0.109], ["Ga", 0.0, 0.0, 0.109], ["Ga", 0.1667, 0.3333, 0.109], ["Ga", 0.3333, 0.6667, 0.109], ["Ga", 0.3333, 0.1667, 0.109], ["Ga", 0.5, 0.5, 0.109], ["Ga", 0.6667, 0.8333, 0.109], ["Ga", 0.5, 0.0, 0.109], ["Ga", 0.6667, 0.3333, 0.109], ["Ga", 0.8333, 0.6667, 0.109], ["Ga", 0.8333, 0.1667, 0.109], ["N", 0.1667, 0.6667, 0.1224], ["N", 0.3333, 1.0, 0.1224], ["N", 0.1667, 0.1667, 0.1224], ["N", 0.3333, 0.5, 0.1224], ["N", 0.5, 0.8333, 0.1224], ["N", 0.5, 0.3333, 0.1224], ["N", 0.6667, 0.6667, 0.1224], ["N", 0.8333, 1.0, 0.1224], ["N", 0.6667, 0.1667, 0.1224], ["N", 0.8333, 0.5, 0.1224], ["N", 0.0, 0.8333, 0.1224], ["N", 1.0, 0.3333, 0.1224], ["Ga", 0.1667, 0.6667, 0.1635], ["Ga", 0.3333, 1.0, 0.1635], ["Ga", 0.1667, 0.1667, 0.1635], ["Ga", 0.3333, 0.5, 0.1635], ["Ga", 0.5, 0.8333, 0.1635], ["Ga", 0.5, 0.3333, 0.1635], ["Ga", 0.6667, 0.6667, 0.1635], ["Ga", 0.8333, 1.0, 0.1635], ["Ga", 0.6667, 0.1667, 0.1635], ["Ga", 0.8333, 0.5, 0.1635], ["Ga", 0.0, 0.8333, 0.1635], ["Ga", 1.0, 0.3333, 0.1635], ["N", 0.0, 0.5, 0.1769], ["N", 0.1667, 0.8333, 0.1769], ["N", 0.0, 0.0, 0.1769], ["N", 0.1667, 0.3333, 0.1769], ["N", 0.3333, 0.6667, 0.1769], ["N", 0.3333, 0.1667, 0.1769], ["N", 0.5, 0.5, 0.1769], ["N", 0.6667, 0.8333, 0.1769], ["N", 0.5, 0.0, 0.1769], ["N", 0.6667, 0.3333, 0.1769], ["N", 0.8333, 0.6667, 0.1769], ["N", 0.8333, 0.1667, 0.1769], ["Ga", 0.0, 0.5, 0.2179], ["Ga", 0.1667, 0.8333, 0.2179], ["Ga", 0.0, 0.0, 0.2179], ["Ga", 0.1667, 0.3333, 0.2179], ["Ga", 0.3333, 0.6667, 0.2179], ["Ga", 0.3333, 0.1667, 0.2179], ["Ga", 0.5, 0.5, 0.2179], ["Ga", 0.6667, 0.8333, 0.2179], ["Ga", 0.5, 0.0, 0.2179], ["Ga", 0.6667, 0.3333, 0.2179], ["Ga", 0.8333, 0.6667, 0.2179], ["Ga", 0.8333, 0.1667, 0.2179], ["N", 0.1667, 0.6667, 0.2314], ["N", 0.3333, 1.0, 0.2314], ["N", 0.1667, 0.1667, 0.2314], ["N", 0.3333, 0.5, 0.2314], ["N", 0.5, 0.8333, 0.2314], ["N", 0.5, 0.3333, 0.2314], ["N", 0.6667, 0.6667, 0.2314], ["N", 0.8333, 1.0, 0.2314], ["N", 0.6667, 0.1667, 0.2314], ["N", 0.8333, 0.5, 0.2314], ["N", 0.0, 0.8333, 0.2314], ["N", 1.0, 0.3333, 0.2314], ["H", 0.3333, 1.0, 0.2528], ["H", 0.1667, 0.1667, 0.2528], ["H", 0.3333, 0.5, 0.2528], ["H", 0.5, 0.8333, 0.2528], ["H", 0.6667, 0.6667, 0.2528], ["H", 0.6667, 0.1667, 0.2528], ["H", 0.8333, 0.5, 0.2528], ["H", 0.0, 0.8333, 0.2528], ["H", 1.0, 0.3333, 0.2528], ["Y", 0.9608, 0.7176, 0.7033], ["O", 0.7802, 0.0264, 0.7738], ["O", 0.8934, 0.6765, 0.9623], ["N", 0.7453, 0.6647, 0.721], ["N", 0.7494, 0.9194, 0.7185], ["Al", 0.2598, 0.3931, 0.8805], ["Y", 0.3048, 0.6611, 0.71], ["O", 0.9367, 0.4715, 0.8465], ["N", 0.3859, 0.8014, 0.8119], ["N", 0.9187, 0.2937, 0.7092], ["O", 0.6477, 0.0304, 0.6786], ["Al", 0.6283, 0.4951, 0.7356], ["N", 0.962, 0.0303, 0.8663], ["Al", 0.2298, 0.8293, 0.8095], ["O", 0.9745, 0.4714, 0.9625], ["O", 0.224, 0.8734, 0.7724], ["Al", 0.5069, 0.3399, 0.9491], ["N", 0.4934, 0.0074, 0.6295], ["O", 0.0055, 0.1616, 0.6725], ["Al", 0.0151, 0.1734, 0.896], ["O", 0.9913, 0.9855, 0.9647], ["N", 0.0275, 0.8878, 0.7387], ["N", 0.023, 0.7401, 0.8092], ["Al", 0.0006, 0.3388, 0.949], ["Al", 0.0085, 0.8481, 0.9483], ["N", 0.0792, 0.3266, 0.8656], ["Al", 0.8322, 0.6924, 0.8283], ["O", 0.4894, 0.6836, 0.6849], ["O", 0.2141, 0.025, 0.8649], ["O", 0.6876, 0.6321, 0.9082], ["O", 0.3446, 0.845, 0.6793], ["O", 0.4738, 0.9856, 0.961], ["Al", 0.3089, 0.1485, 0.8337], ["Al", 0.5138, 0.5109, 0.8997], ["O", 0.5431, 0.5365, 0.6282], ["Al", 0.1803, 0.0103, 0.7173], ["Al", 0.5999, 0.1714, 0.8633], ["Al", 0.2961, 0.3221, 0.7282], ["Y", 0.4875, 0.7095, 0.846], ["O", 0.9931, 0.3205, 0.913], ["Y", 0.1674, 0.0939, 0.6587], ["Al", 0.9925, 0.6379, 0.6384], ["Al", 0.783, 0.1003, 0.7057], ["O", 0.1184, 0.4758, 0.6739], ["O", 0.0291, 0.0044, 0.7896], ["N", 0.3437, 0.6654, 0.6314], ["O", 0.6979, 0.6831, 0.6648], ["O", 0.0315, 0.5151, 0.6233], ["Al", 0.9812, 0.1738, 0.6366], ["Al", 0.4253, 0.4071, 0.7875], ["N", 0.951, 0.8394, 0.9125], ["Al", 0.3279, 0.5024, 0.9482], ["O", 0.6442, 0.2012, 0.8272], ["Al", 0.3839, 0.9679, 0.7542], ["Al", 0.8459, 0.5053, 0.9466], ["Al", 0.8465, 0.9447, 0.7972], ["N", 0.8243, 0.3306, 0.7828], ["O", 0.6402, 0.3365, 0.7363], ["N", 0.6764, 0.3802, 0.9605], ["Al", 0.1407, 0.1895, 0.7859], ["Y", 0.0386, 0.4373, 0.7527], ["O", 0.6457, 0.3501, 0.6297], ["N", 0.4437, 0.4869, 0.8631], ["O", 0.6397, 0.8453, 0.6293], ["O", 0.1627, 0.7974, 0.6291], ["Al", 0.5311, 0.6746, 0.6474], ["N", 0.731, 0.7999, 0.8239], ["Al", 0.0296, 0.9157, 0.8769], ["Al", 0.5366, 0.411, 0.8431], ["O", 0.4776, 0.3417, 0.9127], ["Al", 0.3473, 0.1776, 0.8955], ["Al", 0.312, 0.9308, 0.8733], ["Al", 0.8603, 0.0229, 0.9526], ["Al", 0.5076, 0.1814, 0.6423], ["Al", 0.9327, 0.368, 0.8791], ["O", 0.2067, 0.1767, 0.7051], ["O", 0.4343, 0.3077, 0.815], ["O", 0.8127, 0.1404, 0.6267], ["Al", 0.7651, 0.8346, 0.9133], ["O", 0.4703, 0.3898, 0.7148], ["O", 0.1754, 0.8824, 0.961], ["N", 0.3677, 0.0596, 0.7238], ["N", 0.8807, 0.5484, 0.6693], ["O", 0.1639, 0.3636, 0.9614], ["N", 0.1458, 0.3283, 0.6273], ["Al", 0.8405, 0.8425, 0.7387], ["O", 0.4817, 0.9905, 0.8578], ["O", 0.8768, 0.102, 0.8215], ["O", 0.5103, 0.1764, 0.6793], ["O", 0.0039, 0.0299, 0.626], ["N", 0.3519, 0.0184, 0.9085], ["O", 0.347, 0.1621, 0.629], ["N", 0.9251, 0.7317, 0.8623], ["Al", 0.0291, 0.6609, 0.8456], ["Al", 0.7804, 0.9153, 0.857], ["Al", 0.386, 0.6889, 0.7837], ["O", 0.4438, 0.5752, 0.8024], ["O", 0.4547, 0.4605, 0.962], ["O", 0.3282, 0.0157, 0.8182], ["Al", 0.1735, 0.4973, 0.6383], ["O", 0.7558, 0.2448, 0.88], ["O", 0.6661, 0.11, 0.7303], ["Al", 0.955, 0.4569, 0.6898], ["O", 0.8052, 0.7924, 0.7747], ["Al", 0.4957, 0.0202, 0.8143], ["N", 0.5393, 0.0542, 0.7764], ["O", 0.3532, 0.5082, 0.9111], ["Al", 0.4923, 0.2389, 0.7126], ["O", 0.3684, 0.1729, 0.9615], ["O", 0.5545, 0.7724, 0.7671], ["O", 0.8762, 0.1791, 0.965], ["O", 0.4652, 0.2353, 0.8629], ["O", 0.8857, 0.5267, 0.9102], ["O", 0.1147, 0.9176, 0.6842], ["Y", 0.5029, 0.8446, 0.9333], ["O", 0.208, 0.224, 0.8971], ["O", 0.8813, 0.0411, 0.9169], ["N", 0.6428, 0.8309, 0.8834], ["Al", 0.6238, 0.9445, 0.7505], ["Al", 0.864, 0.1913, 0.7912], ["Al", 0.6277, 0.6846, 0.7864], ["N", 0.694, 0.8583, 0.953], ["Al", 0.8572, 0.6579, 0.8973], ["O", 0.2536, 0.6058, 0.759], ["Al", 0.475, 0.9938, 0.6987], ["O", 0.585, 0.5199, 0.7698], ["O", 0.8555, 0.653, 0.6225], ["N", 0.3578, 0.6708, 0.9582], ["O", 0.2025, 0.7645, 0.8578], ["N", 0.2921, 0.2857, 0.7647], ["Al", 0.341, 0.0119, 0.9464], ["Al", 0.6521, 0.0041, 0.6423], ["Al", 0.7134, 0.5474, 0.6462], ["Al", 0.3351, 0.8293, 0.6427], ["Al", 0.7797, 0.3839, 0.8189], ["Al", 0.0789, 0.3127, 0.6935], ["O", 0.4459, 0.872, 0.7302], ["O", 0.0524, 0.5868, 0.7172], ["O", 0.2144, 0.4168, 0.7177], ["O", 0.18, 0.1978, 0.8236], ["Al", 0.6652, 0.7423, 0.6975], ["N", 0.7102, 0.5032, 0.8274], ["Al", 0.0522, 0.8585, 0.7764], ["Al", 0.0336, 0.1786, 0.8421], ["Al", 0.6684, 0.2214, 0.759], ["O", 0.0401, 0.2713, 0.7801]]}, "structure_after_r2scan": {"lattice_angstrom": [[9.567, 5.524, 0.0], [-9.567, 5.524, 0.0], [0.0, 0.0, 47.668]], "sites_fractional": [["Ga", 0.0015, 0.4965, 0.5851], ["Ga", 0.1659, 0.8279, 0.5888], ["Ga", 0.0005, 0.9997, 0.5877], ["Ga", 0.1673, 0.3308, 0.5886], ["Ga", 0.3366, 0.6649, 0.5905], ["Ga", 0.3314, 0.1653, 0.5898], ["Ga", 0.5006, 0.4996, 0.59], ["Ga", 0.664, 0.8332, 0.5897], ["Ga", 0.4954, 0.9983, 0.5894], ["Ga", 0.6651, 0.3368, 0.5902], ["Ga", 0.8336, 0.6668, 0.5854], ["Ga", 0.8274, 0.164, 0.5869], ["N", 0.1706, 0.6663, 0.5743], ["N", 0.3293, 0.9974, 0.5757], ["N", 0.1685, 0.1651, 0.5747], ["N", 0.3356, 0.4996, 0.5755], ["N", 0.4993, 0.8337, 0.5754], ["N", 0.4981, 0.3328, 0.5759], ["N", 0.6664, 0.6689, 0.5753], ["N", 0.8305, 0.997, 0.5751], ["N", 0.6623, 0.1682, 0.576], ["N", 0.8316, 0.4961, 0.5744], ["N", 0.003, 0.834, 0.5751], ["N", 0.9957, 0.3273, 0.5738], ["Ga", 0.1686, 0.6676, 0.5339], ["Ga", 0.3328, 0.9999, 0.5346], ["Ga", 0.1678, 0.1671, 0.5342], ["Ga", 0.3339, 0.5004, 0.5347], ["Ga", 0.4995, 0.8331, 0.5346], ["Ga", 0.4995, 0.3334, 0.5348], ["Ga", 0.6656, 0.6672, 0.5343], ["Ga", 0.8325, 0.9989, 0.5341], ["Ga", 0.6657, 0.1672, 0.5345], ["Ga", 0.8323, 0.4983, 0.5336], ["Ga", 0.0015, 0.8342, 0.5339], ["Ga", 0.9997, 0.3321, 0.5335], ["N", 0.0, 0.5, 0.5207], ["N", 0.1667, 0.8333, 0.5207], ["N", 0.0, 0.0, 0.5207], ["N", 0.1667, 0.3333, 0.5207], ["N", 0.3333, 0.6667, 0.5207], ["N", 0.3333, 0.1667, 0.5207], ["N", 0.5, 0.5, 0.5207], ["N", 0.6667, 0.8333, 0.5207], ["N", 0.5, 0.0, 0.5207], ["N", 0.6667, 0.3333, 0.5207], ["N", 0.8333, 0.6667, 0.5207], ["N", 0.8333, 0.1667, 0.5207], ["Ga", 0.0, 0.5, 0.4796], ["Ga", 0.1667, 0.8333, 0.4796], ["Ga", 0.0, 0.0, 0.4796], ["Ga", 0.1667, 0.3333, 0.4796], ["Ga", 0.3333, 0.6667, 0.4796], ["Ga", 0.3333, 0.1667, 0.4796], ["Ga", 0.5, 0.5, 0.4796], ["Ga", 0.6667, 0.8333, 0.4796], ["Ga", 0.5, 0.0, 0.4796], ["Ga", 0.6667, 0.3333, 0.4796], ["Ga", 0.8333, 0.6667, 0.4796], ["Ga", 0.8333, 0.1667, 0.4796], ["N", 0.1667, 0.6667, 0.4662], ["N", 0.3333, 1.0, 0.4662], ["N", 0.1667, 0.1667, 0.4662], ["N", 0.3333, 0.5, 0.4662], ["N", 0.5, 0.8333, 0.4662], ["N", 0.5, 0.3333, 0.4662], ["N", 0.6667, 0.6667, 0.4662], ["N", 0.8333, 1.0, 0.4662], ["N", 0.6667, 0.1667, 0.4662], ["N", 0.8333, 0.5, 0.4662], ["N", 0.0, 0.8333, 0.4662], ["N", 1.0, 0.3333, 0.4662], ["Ga", 0.1667, 0.6667, 0.4251], ["Ga", 0.3333, 1.0, 0.4251], ["Ga", 0.1667, 0.1667, 0.4251], ["Ga", 0.3333, 0.5, 0.4251], ["Ga", 0.5, 0.8333, 0.4251], ["Ga", 0.5, 0.3333, 0.4251], ["Ga", 0.6667, 0.6667, 0.4251], ["Ga", 0.8333, 1.0, 0.4251], ["Ga", 0.6667, 0.1667, 0.4251], ["Ga", 0.8333, 0.5, 0.4251], ["Ga", 0.0, 0.8333, 0.4251], ["Ga", 1.0, 0.3333, 0.4251], ["N", 0.0, 0.5, 0.4117], ["N", 0.1667, 0.8333, 0.4117], ["N", 0.0, 0.0, 0.4117], ["N", 0.1667, 0.3333, 0.4117], ["N", 0.3333, 0.6667, 0.4117], ["N", 0.3333, 0.1667, 0.4117], ["N", 0.5, 0.5, 0.4117], ["N", 0.6667, 0.8333, 0.4117], ["N", 0.5, 0.0, 0.4117], ["N", 0.6667, 0.3333, 0.4117], ["N", 0.8333, 0.6667, 0.4117], ["N", 0.8333, 0.1667, 0.4117], ["Ga", 0.0, 0.5, 0.3707], ["Ga", 0.1667, 0.8333, 0.3707], ["Ga", 0.0, 0.0, 0.3707], ["Ga", 0.1667, 0.3333, 0.3707], ["Ga", 0.3333, 0.6667, 0.3707], ["Ga", 0.3333, 0.1667, 0.3707], ["Ga", 0.5, 0.5, 0.3707], ["Ga", 0.6667, 0.8333, 0.3707], ["Ga", 0.5, 0.0, 0.3707], ["Ga", 0.6667, 0.3333, 0.3707], ["Ga", 0.8333, 0.6667, 0.3707], ["Ga", 0.8333, 0.1667, 0.3707], ["N", 0.1667, 0.6667, 0.3572], ["N", 0.3333, 1.0, 0.3572], ["N", 0.1667, 0.1667, 0.3572], ["N", 0.3333, 0.5, 0.3572], ["N", 0.5, 0.8333, 0.3572], ["N", 0.5, 0.3333, 0.3572], ["N", 0.6667, 0.6667, 0.3572], ["N", 0.8333, 1.0, 0.3572], ["N", 0.6667, 0.1667, 0.3572], ["N", 0.8333, 0.5, 0.3572], ["N", 0.0, 0.8333, 0.3572], ["N", 1.0, 0.3333, 0.3572], ["H", 0.3333, 1.0, 0.3358], ["H", 0.1667, 0.1667, 0.3358], ["H", 0.3333, 0.5, 0.3358], ["H", 0.5, 0.8333, 0.3358], ["H", 0.6667, 0.6667, 0.3358], ["H", 0.6667, 0.1667, 0.3358], ["H", 0.8333, 0.5, 0.3358], ["H", 0.0, 0.8333, 0.3358], ["H", 1.0, 0.3333, 0.3358], ["Ga", 0.0002, 0.5013, 0.0016], ["Ga", 0.1676, 0.8366, 0.0002], ["Ga", 0.0011, 0.9998, 0.0035], ["Ga", 0.1677, 0.3375, 0.0011], ["Ga", 0.3374, 0.672, 0.9965], ["Ga", 0.3363, 0.1677, 0.001], ["Ga", 0.4965, 0.4975, 0.0005], ["Ga", 0.6638, 0.8284, 0.9944], ["Ga", 0.5004, 0.9995, 0.9998], ["Ga", 0.6686, 0.3383, 0.9985], ["Ga", 0.8359, 0.6643, 0.0007], ["Ga", 0.8345, 0.1694, 0.0035], ["N", 0.1691, 0.67, 0.0121], ["N", 0.3342, 0.0005, 0.0139], ["N", 0.1694, 0.1701, 0.0131], ["N", 0.3335, 0.5035, 0.0137], ["N", 0.5048, 0.835, 0.0124], ["N", 0.4998, 0.3338, 0.0142], ["N", 0.667, 0.6662, 0.0112], ["N", 0.8297, 0.9967, 0.0134], ["N", 0.6657, 0.1686, 0.0129], ["N", 0.8352, 0.5005, 0.0148], ["N", 0.0011, 0.8328, 0.0146], ["N", 0.0026, 0.3364, 0.015], ["Ga", 0.168, 0.6674, 0.0537], ["Ga", 0.3337, 0.9999, 0.0546], ["Ga", 0.1679, 0.168, 0.0546], ["Ga", 0.3337, 0.5014, 0.0542], ["Ga", 0.5012, 0.8331, 0.0533], ["Ga", 0.5005, 0.3338, 0.0545], ["Ga", 0.6666, 0.6675, 0.0534], ["Ga", 0.831, 0.9979, 0.0543], ["Ga", 0.6654, 0.1671, 0.0542], ["Ga", 0.8331, 0.4997, 0.0549], ["Ga", 0.0003, 0.8324, 0.0551], ["Ga", 0.0009, 0.3343, 0.0554], ["N", 0.0, 0.5, 0.0679], ["N", 0.1667, 0.8333, 0.0679], ["N", 0.0, 0.0, 0.0679], ["N", 0.1667, 0.3333, 0.0679], ["N", 0.3333, 0.6667, 0.0679], ["N", 0.3333, 0.1667, 0.0679], ["N", 0.5, 0.5, 0.0679], ["N", 0.6667, 0.8333, 0.0679], ["N", 0.5, 0.0, 0.0679], ["N", 0.6667, 0.3333, 0.0679], ["N", 0.8333, 0.6667, 0.0679], ["N", 0.8333, 0.1667, 0.0679], ["Ga", 0.0, 0.5, 0.109], ["Ga", 0.1667, 0.8333, 0.109], ["Ga", 0.0, 0.0, 0.109], ["Ga", 0.1667, 0.3333, 0.109], ["Ga", 0.3333, 0.6667, 0.109], ["Ga", 0.3333, 0.1667, 0.109], ["Ga", 0.5, 0.5, 0.109], ["Ga", 0.6667, 0.8333, 0.109], ["Ga", 0.5, 0.0, 0.109], ["Ga", 0.6667, 0.3333, 0.109], ["Ga", 0.8333, 0.6667, 0.109], ["Ga", 0.8333, 0.1667, 0.109], ["N", 0.1667, 0.6667, 0.1224], ["N", 0.3333, 1.0, 0.1224], ["N", 0.1667, 0.1667, 0.1224], ["N", 0.3333, 0.5, 0.1224], ["N", 0.5, 0.8333, 0.1224], ["N", 0.5, 0.3333, 0.1224], ["N", 0.6667, 0.6667, 0.1224], ["N", 0.8333, 1.0, 0.1224], ["N", 0.6667, 0.1667, 0.1224], ["N", 0.8333, 0.5, 0.1224], ["N", 0.0, 0.8333, 0.1224], ["N", 1.0, 0.3333, 0.1224], ["Ga", 0.1667, 0.6667, 0.1635], ["Ga", 0.3333, 1.0, 0.1635], ["Ga", 0.1667, 0.1667, 0.1635], ["Ga", 0.3333, 0.5, 0.1635], ["Ga", 0.5, 0.8333, 0.1635], ["Ga", 0.5, 0.3333, 0.1635], ["Ga", 0.6667, 0.6667, 0.1635], ["Ga", 0.8333, 1.0, 0.1635], ["Ga", 0.6667, 0.1667, 0.1635], ["Ga", 0.8333, 0.5, 0.1635], ["Ga", 0.0, 0.8333, 0.1635], ["Ga", 1.0, 0.3333, 0.1635], ["N", 0.0, 0.5, 0.1769], ["N", 0.1667, 0.8333, 0.1769], ["N", 0.0, 0.0, 0.1769], ["N", 0.1667, 0.3333, 0.1769], ["N", 0.3333, 0.6667, 0.1769], ["N", 0.3333, 0.1667, 0.1769], ["N", 0.5, 0.5, 0.1769], ["N", 0.6667, 0.8333, 0.1769], ["N", 0.5, 0.0, 0.1769], ["N", 0.6667, 0.3333, 0.1769], ["N", 0.8333, 0.6667, 0.1769], ["N", 0.8333, 0.1667, 0.1769], ["Ga", 0.0, 0.5, 0.2179], ["Ga", 0.1667, 0.8333, 0.2179], ["Ga", 0.0, 0.0, 0.2179], ["Ga", 0.1667, 0.3333, 0.2179], ["Ga", 0.3333, 0.6667, 0.2179], ["Ga", 0.3333, 0.1667, 0.2179], ["Ga", 0.5, 0.5, 0.2179], ["Ga", 0.6667, 0.8333, 0.2179], ["Ga", 0.5, 0.0, 0.2179], ["Ga", 0.6667, 0.3333, 0.2179], ["Ga", 0.8333, 0.6667, 0.2179], ["Ga", 0.8333, 0.1667, 0.2179], ["N", 0.1667, 0.6667, 0.2314], ["N", 0.3333, 1.0, 0.2314], ["N", 0.1667, 0.1667, 0.2314], ["N", 0.3333, 0.5, 0.2314], ["N", 0.5, 0.8333, 0.2314], ["N", 0.5, 0.3333, 0.2314], ["N", 0.6667, 0.6667, 0.2314], ["N", 0.8333, 1.0, 0.2314], ["N", 0.6667, 0.1667, 0.2314], ["N", 0.8333, 0.5, 0.2314], ["N", 0.0, 0.8333, 0.2314], ["N", 1.0, 0.3333, 0.2314], ["H", 0.3333, 1.0, 0.2528], ["H", 0.1667, 0.1667, 0.2528], ["H", 0.3333, 0.5, 0.2528], ["H", 0.5, 0.8333, 0.2528], ["H", 0.6667, 0.6667, 0.2528], ["H", 0.6667, 0.1667, 0.2528], ["H", 0.8333, 0.5, 0.2528], ["H", 0.0, 0.8333, 0.2528], ["H", 1.0, 0.3333, 0.2528], ["Y", 0.9449, 0.7002, 0.7047], ["O", 0.7674, 0.0108, 0.7744], ["O", 0.8892, 0.6729, 0.963], ["N", 0.7306, 0.6486, 0.722], ["N", 0.7382, 0.9045, 0.7192], ["Al", 0.2493, 0.3823, 0.8805], ["Y", 0.2926, 0.6466, 0.7106], ["O", 0.9253, 0.4592, 0.8469], ["N", 0.3709, 0.7851, 0.8128], ["N", 0.9045, 0.2774, 0.708], ["O", 0.6369, 0.0172, 0.679], ["Al", 0.6124, 0.478, 0.7362], ["N", 0.9499, 0.019, 0.8669], ["Al", 0.2166, 0.8147, 0.8102], ["O", 0.9688, 0.4671, 0.9628], ["O", 0.2111, 0.8577, 0.7732], ["Al", 0.5017, 0.3358, 0.9489], ["N", 0.4899, 0.0011, 0.6298], ["O", 0.0095, 0.1534, 0.6722], ["Al", 0.0061, 0.1637, 0.896], ["O", 0.9852, 0.9809, 0.9648], ["N", 0.0143, 0.8704, 0.7396], ["N", 0.0115, 0.7279, 0.8104], ["Al", 0.9958, 0.3359, 0.9486], ["Al", 0.0021, 0.8432, 0.9482], ["N", 0.0684, 0.3131, 0.8654], ["Al", 0.8189, 0.6793, 0.829], ["O", 0.4788, 0.6691, 0.6852], ["O", 0.2028, 0.0143, 0.8654], ["O", 0.6762, 0.6258, 0.9091], ["O", 0.3373, 0.8332, 0.6797], ["O", 0.4688, 0.982, 0.9612], ["Al", 0.2956, 0.1345, 0.8339], ["Al", 0.5041, 0.5032, 0.8996], ["O", 0.5394, 0.5306, 0.6281], ["Al", 0.1687, 0.9901, 0.7183], ["Al", 0.5902, 0.1605, 0.8637], ["Al", 0.2808, 0.3038, 0.7286], ["Y", 0.4778, 0.6974, 0.8462], ["O", 0.9861, 0.3147, 0.9128], ["Y", 0.1615, 0.0759, 0.6598], ["Al", 0.9885, 0.6348, 0.6393], ["Al", 0.7687, 0.0838, 0.7065], ["O", 0.1103, 0.4675, 0.6741], ["O", 0.0132, 0.9871, 0.7902], ["N", 0.3394, 0.6597, 0.6315], ["O", 0.6912, 0.674, 0.6656], ["O", 0.0287, 0.5141, 0.6236], ["Al", 0.9815, 0.1663, 0.6367], ["Al", 0.4089, 0.3914, 0.788], ["N", 0.9407, 0.8325, 0.9128], ["Al", 0.323, 0.4997, 0.9479], ["O", 0.633, 0.1902, 0.8276], ["Al", 0.3711, 0.9503, 0.7551], ["Al", 0.8399, 0.5014, 0.9471], ["Al", 0.8308, 0.9272, 0.7978], ["N", 0.8111, 0.3159, 0.7829], ["O", 0.6227, 0.3185, 0.7371], ["N", 0.6707, 0.3766, 0.9608], ["Al", 0.1252, 0.1717, 0.7864], ["Y", 0.0272, 0.4169, 0.7527], ["O", 0.6396, 0.3423, 0.63], ["N", 0.4327, 0.4746, 0.8633], ["O", 0.6353, 0.838, 0.6296], ["O", 0.1599, 0.7952, 0.6295], ["Al", 0.5264, 0.6663, 0.6479], ["N", 0.7162, 0.7861, 0.8249], ["Al", 0.0177, 0.9049, 0.877], ["Al", 0.525, 0.3977, 0.8431], ["O", 0.4691, 0.3344, 0.9128], ["Al", 0.3384, 0.169, 0.8956], ["Al", 0.3011, 0.9209, 0.8735], ["Al", 0.8549, 0.0194, 0.9527], ["Al", 0.5015, 0.1737, 0.6428], ["Al", 0.9238, 0.3535, 0.8783], ["O", 0.2009, 0.157, 0.7058], ["O", 0.4205, 0.2931, 0.8154], ["O", 0.8107, 0.1319, 0.6271], ["Al", 0.7574, 0.8302, 0.9134], ["O", 0.4552, 0.375, 0.7153], ["O", 0.17, 0.8796, 0.9612], ["N", 0.3564, 0.0412, 0.7245], ["N", 0.8717, 0.5372, 0.6691], ["O", 0.1595, 0.363, 0.9616], ["N", 0.1401, 0.3251, 0.6269], ["Al", 0.8274, 0.8271, 0.7397], ["O", 0.4705, 0.9799, 0.8577], ["O", 0.8583, 0.0844, 0.8227], ["O", 0.4963, 0.164, 0.6797], ["O", 0.0043, 0.0237, 0.6259], ["N", 0.3448, 0.0103, 0.9086], ["O", 0.3415, 0.1542, 0.6292], ["N", 0.9116, 0.7203, 0.863], ["Al", 0.0162, 0.6491, 0.8468], ["Al", 0.7681, 0.9101, 0.8569], ["Al", 0.3713, 0.6731, 0.7844], ["O", 0.429, 0.5594, 0.8031], ["O", 0.4489, 0.4562, 0.962], ["O", 0.3149, 0.0011, 0.8188], ["Al", 0.1679, 0.4922, 0.6387], ["O", 0.7463, 0.231, 0.8806], ["O", 0.6521, 0.0938, 0.7308], ["Al", 0.9429, 0.4437, 0.6898], ["O", 0.7901, 0.7747, 0.7756], ["Al", 0.4826, 0.0056, 0.8153], ["N", 0.5272, 0.0366, 0.7773], ["O", 0.3426, 0.4994, 0.9109], ["Al", 0.4742, 0.222, 0.7132], ["O", 0.3647, 0.1689, 0.9617], ["O", 0.5403, 0.7568, 0.7681], ["O", 0.8745, 0.1768, 0.9653], ["O", 0.4557, 0.2239, 0.8633], ["O", 0.8757, 0.5222, 0.9112], ["O", 0.1021, 0.8975, 0.6851], ["Y", 0.4986, 0.8437, 0.9324], ["O", 0.1989, 0.2147, 0.8976], ["O", 0.8728, 0.035, 0.9172], ["N", 0.6323, 0.8252, 0.884], ["Al", 0.6104, 0.929, 0.7516], ["Al", 0.8471, 0.1745, 0.7921], ["Al", 0.6126, 0.667, 0.7869], ["N", 0.6878, 0.856, 0.9537], ["Al", 0.8451, 0.6503, 0.8981], ["O", 0.2408, 0.5892, 0.7592], ["Al", 0.4654, 0.9803, 0.6999], ["O", 0.5675, 0.503, 0.7701], ["O", 0.8516, 0.6492, 0.6231], ["N", 0.3562, 0.6697, 0.9579], ["O", 0.1891, 0.7528, 0.8593], ["N", 0.2762, 0.268, 0.7651], ["Al", 0.3357, 0.0077, 0.9464], ["Al", 0.6484, 0.997, 0.6428], ["Al", 0.7101, 0.5409, 0.6468], ["Al", 0.3312, 0.8229, 0.6432], ["Al", 0.7675, 0.3718, 0.8189], ["Al", 0.0672, 0.302, 0.693], ["O", 0.4338, 0.8547, 0.7311], ["O", 0.038, 0.5692, 0.7178], ["O", 0.1985, 0.3976, 0.7181], ["O", 0.1655, 0.1812, 0.8239], ["Al", 0.6537, 0.7286, 0.6984], ["N", 0.6979, 0.4907, 0.8273], ["Al", 0.0391, 0.8431, 0.7774], ["Al", 0.0203, 0.1645, 0.8422], ["Al", 0.6534, 0.2052, 0.7597], ["O", 0.0233, 0.2523, 0.7812]]}, "definitions": "The barrier for holes is the channel's valence edge less the insulator's, and that for electrons is the insulator's conduction edge less the channel's. By our own rule, the glass's valence edge passes over one filled level for every 20 anions, which in oxides usually puts it 0.2 to 0.7 eV under the highest, and with nitrogen can put it further. Its conduction edge passes over up to as many empty levels that are spread over fewer than ten atoms.", "run_times": ["r²SCAN and HSE06 on the channel's crystal (4 atoms): 11 s on 16 vCPUs (Intel Xeon).", "melt, quench and vibrations of the glass with PET-MAD, 6 runs (129 atoms): 2,874 to 3,002 s each on 4 vCPUs (AMD EPYC).", "r²SCAN relaxation of the glass in the DFT code, 6 runs (129 atoms): 122 to 283 s each on 16 vCPUs (AMD EPYC).", "levels of the glass in the DFT code, once with HSE06 and twice with dielectric-dependent PBE0, 6 runs (129 atoms): 175 to 355 s each on 16 vCPUs (AMD EPYC).", "melt and quench of the insulator on the channel with PET-MAD, 10 runs (314 atoms): 881 to 1,999 s each on 16 vCPUs (AMD EPYC, Intel Xeon).", "r²SCAN relaxation of the stack in the DFT code, 10 runs (404 atoms): 421 to 1,087 s each on 16 vCPUs (Intel Xeon)."]}